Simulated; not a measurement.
{"formula": "Ag3(AsO4)2", "space_group": "P-1", "property": "band gap", "method": {"name": "HSE06, without phonons or spin–orbit coupling", "program": "dft", "known_error": "In our tests HSE06 and r²SCAN disagreed on which magnets are half-metals, as on Co₂MnSi and Co₂FeSi, and we have no test of one spin's gap against measurement."}, "notes": ["HSE06 exaggerates a metal's splitting of the spins, and can make a half-metal of one that really has no such gap, or no moments.", "The calculation keeps the crystal's symmetry, so it could miss a gap that needs orbitals or charges to order, or atoms to pair.", "The remaining notes are on the crystal's structure and ground state.", "Without a U, r²SCAN can turn an insulating oxide or halide with moments into a metal.", "r²SCAN can give a metal moments that are too large, or that the real one lacks, and can choose the wrong order."], "structure": {"cell": {"a": 5.012, "b": 5.919, "c": 6.826, "alpha": 73.35, "beta": 83.82, "gamma": 69.9}, "sites": [["Ag", "1a", 0, 0, 0], ["Ag", "2i", 0.276, 0.2434, 0.3229], ["As", "2i", 0.3778, 0.3307, 0.7804], ["O", "2i", 0.2052, 0.6266, 0.6639], ["O", "2i", 0.2301, 0.22, 0.0155], ["O", "2i", 0.291, 0.6805, 0.1683], ["O", "2i", 0.3681, 0.1298, 0.6482]], "relaxed_in": "r²SCAN", "starting_structure": "a calculated one from the Open Quantum Materials Database"}, "values": {"band_gap_eV": 0.0, "gap_of_one_spin_eV": 2.53, "sizes_of_the_largest_moments_within_atomic_spheres_μB": {"Ag": 0.45, "O": 0.15}}, "ground_state": {"method": "r²SCAN", "program": "dft", "energy_above_hull_meV_per_atom": 40, "band_gap_eV": 0.0, "magnetic_order": "ferromagnetic"}, "notes_on_the_results": {"notes": ["The valence and conduction bands overlap, by at least 0.28 eV.", "It is a half-metal in HSE06: the majority spin has a gap of 2.53 eV, with the Fermi level about 1.0 eV above the gap's lower edge.", "In r²SCAN it is a half-metal too."]}, "run_times": {"this_property": ["HSE06 single point with band energies, 2 runs (13 atoms, 96 k-points, bands at 8 k-points, spin-polarised): 85 s to 2.0 min each on 16 vCPUs (AMD EPYC).", "PBEsol+U single point, 2 runs (13 atoms, 18 k-points, spin-polarised): 8 to 9 s each on 4 vCPUs (AMD EPYC).", "PBEsol+U search for the lowest filling of the orbitals (13 atoms, 18 k-points, spin-polarised, light settings): 11 s on 4 vCPUs (AMD EPYC).", "Together these used 56 vCPU-minutes."]}}